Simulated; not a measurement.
{"formula": "Ag2ZnIn2S5", "space_group": "Cm", "property": "quasiparticle band gap", "method": {"name": "G₀W₀ from r²SCAN with the DFT code's correction for the incomplete basis, without phonons or spin–orbit coupling, but for the values that name the coupling", "program": "The DFT code, with the basis correction from", "known_error": "In our tests on 29 compounds of Ag, G₀W₀ from r²SCAN with the basis correction and the self-energy's diagonal alone missed 16 measured band gaps by 0.2 eV on average (by 7% in the median) and by 0.4 at worst, and was too wide in 4 and too narrow in 12. It lay from 0.27 eV below to 0.70 eV above the 13 measured optical gaps, which excitons can lower, and differed from them by 9% in the median. Spin–orbit coupling was included in those tests."}, "notes": ["For the gap with spin–orbit coupling, each band edge is moved as the coupling moves it in r²SCAN.", "Excitons absorb light below this gap: by some tens of meV in a covalent semiconductor, by up to several tenths of an eV in an oxide, and by 1 to 4 eV where molecular ions or separate groups, such as NO₂⁻ or VO₄³⁻, hold them.", "Coordinates of k are in the reciprocal axes of the conventional cell."], "caution": "Some of these results are doubtful; see the notes after them.", "structure": {"cell": {"a": 20.972, "b": 3.984, "c": 5.849, "beta": 106.12}, "sites": [["Ag", "2a", 0, 0, 0], ["Ag", "2a", 0.2118, 0, 0.206], ["Zn", "2a", 0.4117, 0, 0.4127], ["In", "2a", 0.6032, 0, 0.6118], ["In", "2a", 0.8092, 0, 0.8003], ["S", "2a", 0.1066, 0, 0.8678], ["S", "2a", 0.3167, 0, 0.067], ["S", "2a", 0.5033, 0, 0.2746], ["S", "2a", 0.7061, 0, 0.4747], ["S", "2a", 0.903, 0, 0.6209]], "relaxed_in": "r²SCAN", "starting_structure": "a calculated one, made by putting other elements into a structure from the Materials Project or the Crystallography Open Database and relaxing it with the learned potential PET-OMat"}, "values": {"band_gap_eV": 1.51, "gap_type": "direct, or nearly so", "valence_top_at": "Γ", "conduction_bottom_at": "Γ", "least_direct_gap_eV": 1.51, "numerical_error_eV": 0.25, "quasiparticle_weight_at_valence_top": 0.75, "quasiparticle_weight_at_conduction_bottom": 0.79, "gap_between_the_same_states_in_r²SCAN_eV": 0.61, "gap_between_the_same_states_with_bare_exchange_eV": 7.3, "band_gap_with_spin_orbit_eV": 1.5, "least_direct_gap_with_spin_orbit_eV": 1.5}, "ground_state": {"method": "r²SCAN", "program": "dft", "energy_above_hull_meV_per_atom": 21, "band_gap_eV": 0.61, "magnetic_order": "none"}, "notes_on_the_results": {"notes": ["Other k-points, in another valley or along a flat band, lie so near an edge in energy that whether the gap is direct is too close to tell. Taken at face value, the valence band is about as high at the zone-boundary point k = (1, 0, 0) as at Γ.", "On 120 k-points, with the screening and the empty bands cut off at 100 eV, G₀W₀'s gap is an unconverged 1.16 eV between the final edge states. Extrapolating the mesh, from 48 and 120 points, changes that by +0.03 eV. The DFT code's own correction for the incomplete basis, taken from two further runs on 48 k-points, one without it and one with it and with the program's own choice of bands and screening cutoff, changes it by +0.32 eV. The numerical error is about ±0.25 eV, mostly from the basis. The basis's share of that error isn't measured for this crystal, but is taken as 40% of the correction, and at least 0.25 eV.", "The compact d levels of Ag and Zn converge very slowly with the basis in GW, so where they form a band edge, the gap rests on the DFT code's correction for that basis, and may be off by a few tenths of an eV. Its accuracy isn't established for Zn, where the error may be larger.", "Spin–orbit coupling changes r²SCAN's gap by under 0.02 eV.", "As is usual, this G₀W₀ takes only the self-energy's diagonal, and linearises the quasiparticle equation. The weights Z are from the runs without the basis correction.", "The DFT code gives the quasiparticle levels and their correction for the basis, and our own scripts extrapolate them in k-points and interpolate them onto a denser mesh of k-points."]}, "run_times": {"this_property": ["G₀W₀@r²SCAN quasiparticle energies with their ground state, 2 runs (10 atoms, 586 bands, 100 eV screening cutoff): 22 s (25 k-points) and 37 s (48 k-points) on 16 vCPUs (AMD EPYC).", "G₀W₀@r²SCAN quasiparticle energies with their ground state (10 atoms, 120 k-points, 586 bands, 100 eV screening cutoff): 1.8 min on 60 vCPUs (Intel Xeon).", "r²SCAN single point with band energies, 2 runs (10 atoms, 96 k-points): 16 s (bands at 19 k-points) and 17 s (bands at 22 k-points) on 4 vCPUs (AMD EPYC).", "G₀W₀@r²SCAN quasiparticle energies without the basis correction, with their ground state (10 atoms, 48 k-points, 586 bands, 100 eV screening cutoff): 2.5 min on 4 vCPUs (Intel Xeon).", "G₀W₀@r²SCAN quasiparticle energies with the basis correction, with their ground state (10 atoms, 48 k-points, 349 bands, 100 eV screening cutoff): 2.2 min on 4 vCPUs (Intel Xeon).", "r²SCAN+SOC single point with band energies (10 atoms, 60 k-points, with a search for the band edges over many further k-points): 16 s on 16 vCPUs (AMD EPYC).", "Together these used 2.4 vCPU-hours."]}}